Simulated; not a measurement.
{"formula": "RbMnVCl6", "space_group": "C2", "property": "Bader charges", "method": {"name": "r²SCAN+U+rVV10 (U = 1.7 eV on Mn and 1 eV on V), with Bader's analysis of the density", "program": "our DFT code", "known_error": "In our tests on over 100 crystals, our DFT code's and VASP's mean charges of an element differed by 0.01 e in the median, and by about 0.3 e at most, in perchlorates, where our DFT code's match a calculation with all the electrons."}, "notes": ["A Bader charge is not an oxidation state: in a salt it's usually smaller, and in an alloy it also counts how the atoms share the space.", "Our own script averages the atoms' charges, and gives any maximum of the density on a bond between two like atoms of a non-metal or metalloid to those atoms.", "The remaining notes are on the crystal's structure and ground state.", "The crystal's structure is within 0.1 Å of space group P312.", "In our tests on five chlorides and bromides, the gap in r²SCAN with a U was up to 1.5 eV too narrow.", "r²SCAN+U+rVV10 can choose the wrong magnetic order, or give one to a crystal that really has none.", "With a U, an order of the d orbitals can distort a crystal far more than it really does."], "caution": "The crystal's structure or ground state is in some doubt; see the notes after the results.", "structure": {"cell": {"a": 6.4, "b": 11.09, "c": 7.186, "beta": 90.35}, "sites": [["Rb", "2a", 0, 0, 0], ["Mn", "2b", 0, 0.3331, 0.5], ["V", "2b", 0, 0.6674, 0.5], ["Cl", "4c", 0.125, 0.5075, 0.6969], ["Cl", "4c", 0.1727, 0.8105, 0.6947], ["Cl", "4c", 0.1951, 0.1795, 0.6931]], "relaxed_in": "r²SCAN+U+rVV10 (U = 1.7 eV on Mn and 1 eV on V)", "starting_structure": "a calculated one from the Alexandria database"}, "values": {"mean_charges_e": {"Rb": 0.89, "Mn": 1.46, "V": 1.8, "Cl": -0.69}, "mean_basin_volumes_Å3": {"Rb": 28.6, "Mn": 11.2, "V": 9.4, "Cl": 31.2}}, "ground_state": {"method": "r²SCAN+U+rVV10", "program": "our DFT code", "energy_above_hull_meV_per_atom": 25, "magnetic_order": "ferromagnetic", "kind_of_order_is_decided_in_this_method": false}, "notes_on_the_results": {"notes": ["The basins leave out 7% of the cell, where the density is under 0.001 electrons per bohr³.", "The remaining notes are on the crystal's structure and ground state.", "The crystal's relaxation began in space group P312 with 9 atoms in the primitive cell, and didn't keep that symmetry.", "The magnetic order is undecided, since the lowest states are too close to rank with confidence."]}, "run_times": {"this_property": ["Our DFT code, r²SCAN+U+rVV10 single point with Bader charges (9 atoms, 160 k-points, spin-polarised): 62 s on 16 vCPUs (Intel Xeon)."]}}